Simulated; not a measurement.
{"formula": "SeOF", "space_group": "P1", "property": "spin–orbit splittings at the band edges", "method": {"name": "r²SCAN with spin–orbit coupling", "program": "dft", "known_error": "In our tests on 11 semiconductors with no atom heavier than tellurium, r²SCAN's split-off energies were typically 5% under the measured ones (in Carrier and Wei, arXiv:cond-mat/0403409), while its gaps are usually too narrow, and its spin splittings have had only one test against measurement (Sakano et al., arXiv:1205.3005)."}, "notes": ["The bands, and so the gap, were made self-consistent with spin–orbit coupling, with no atom moved.", "Coordinates of k are in the reciprocal axes of the conventional cell.", "The remaining notes are on the crystal's structure and ground state.", "The gap in r²SCAN+rVV10 is typically 20 to 30% too narrow, by our tests."], "caution": "The crystal's structure or ground state is in some doubt; see the notes after the results.", "values": {"r²SCAN_gap_without_the_coupling_eV": 2.51, "r²SCAN_gap_with_the_coupling_eV": 2.5, "valence_top_at": "near k = (0.5, 0.5, 0.08)", "conduction_bottom_at": "near k = (0.01, 0.01, 0.47)", "valence_spin_splitting_meV": 5, "valence_spin_splitting_coefficient_α_eV_Å": 0.09, "conduction_spin_splitting_meV": 13, "conduction_spin_splitting_coefficient_α_eV_Å": 0.2}, "structure": {"cell": {"a": 4.259, "b": 4.373, "c": 5.286, "alpha": 80.05, "beta": 81.7, "gamma": 80.07}, "sites": [["Se", "1a", 0, 0, 0], ["Se", "1a", 0.342, 0.3206, 0.6461], ["O", "1a", 0.3016, 0.6454, 0.7771], ["O", "1a", 0.7163, 0.1405, 0.6909], ["F", "1a", 0.3125, 0.9341, 0.2132], ["F", "1a", 0.8281, 0.344, 0.1353]], "relaxed_in": "r²SCAN+rVV10", "starting_structure": "a calculated one from the Alexandria database"}, "ground_state": {"method": "r²SCAN+rVV10", "program": "dft", "energy_above_hull_meV_per_atom": 144, "magnetic_order": "none"}, "notes_on_the_results": {"notes": ["Without the coupling, neither edge is a threefold level that lies clear of the other bands, so no split-off energy is given.", "Spins at the valence edge: the band's two branches lie 5.4 meV apart. The edge lies 0.101 Å⁻¹ from the zone-boundary point k = (0.5, 0.5, 0), where time reversal makes them meet, and 1.3 meV higher than the band there. Near that point they part by 2αk, with a linear coefficient α of 0.09 eV Å roughly along [3 0 −1], under 0.05 roughly along [0 3 −1], and next to nothing at right angles to both. The edge was found in a direction in which α is under 0.05 eV Å. The spins mix Rashba's pattern with a radial one. Their component along any one axis makes up at most 85% of their squared length, with each direction of k weighted by its splitting squared. Rashba's pattern makes up 57% of the spins' squared length, with the same weights.", "Spins at the conduction edge: the band's two branches lie 13 meV apart. The edge lies 0.047 Å⁻¹ from the zone-boundary point k = (0, 0, 0.5), where time reversal makes them meet, and 2.9 meV lower than the band there. Near that point they part by 2αk, with a linear coefficient α of 0.20 eV Å roughly along [3 3 −1], 0.08 roughly along [3 −2 3], and next to nothing at right angles to both. The edge's offset is partly in a direction with less splitting, and parts the levels only as 0.032 Å⁻¹ would at the largest α. The spins mix Rashba's pattern with a radial one. Their component along any one axis makes up at most 88% of their squared length, with each direction of k weighted by its splitting squared. Rashba's pattern makes up 57% of the spins' squared length, with the same weights.", "The remaining notes are on the crystal's structure and ground state.", "The crystal's relaxation moved far from the starting structure."]}, "run_times": {"this_property": ["r²SCAN single point, 2 runs (6 atoms): 13 s (96 k-points) and 37 s (420 k-points) on 4 vCPUs (Intel Xeon).", "r²SCAN single point with band energies, 2 runs (6 atoms, 96 k-points): 12 s (bands at 14 k-points) and 32 s (bands at 336 k-points) on 4 vCPUs (Intel Xeon).", "r²SCAN+SOC single point with band energies (6 atoms, 96 k-points, with a search for the band edges over many further k-points): 15 s on 16 vCPUs (Intel Xeon).", "Together these used 10 vCPU-minutes."]}}